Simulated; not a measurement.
{"formula": "TlBaVO4", "space_group": "Pnma", "property": "band gap under pressure", "method": {"name": "r²SCAN, from cells of slightly less and more volume with the shape and atoms relaxed, at 0 K", "program": "dft", "known_error": "In our tests of r²SCAN on nine mostly stiff crystals without moments, the gap's dE/d ln V was on average 1.0 eV from the measured one and its dE/dP 7 meV per GPa, though a soft crystal's error per GPa can be many times that."}, "notes": ["The slopes leave out spin–orbit coupling, which can change them.", "The remaining notes are on the crystal's structure and ground state.", "In our tests on thirteen oxides of pentavalent V, the gap in r²SCAN was from 13% narrower than the measured one to 30% wider, and more often wider.", "With spin–orbit coupling a gap in r²SCAN is usually too narrow, so it needn't be nearer the real one than the gap without."], "values": {"gap_slope_with_pressure_meV_per_GPa": -31.8, "gap_slope_with_log_volume_eV": 1.69, "least_direct_gap_slope_with_log_volume_eV": 1.84, "hydrostatic_bulk_modulus_GPa": 53.2}, "structure": {"cell": {"a": 7.926, "b": 5.897, "c": 10.452}, "sites": [["Tl", "4c", 0.171, 0.25, 0.0723], ["Ba", "4c", 0.496, 0.25, 0.7961], ["V", "4c", 0.2201, 0.25, 0.4201], ["O", "4c", 0.0049, 0.25, 0.4269], ["O", "4c", 0.2928, 0.25, 0.5751], ["O", "8d", 0.2143, 0.5073, 0.8448]], "relaxed_in": "r²SCAN", "starting_structure": "a measured one from the Crystallography Open Database"}, "ground_state": {"method": "r²SCAN", "program": "dft", "energy_above_hull_meV_per_atom": 0, "band_gap_eV": 3.83, "band_gap_with_spin_orbit_eV": 3.72, "magnetic_order": "none"}, "notes_on_the_results": {"notes": ["With 2% less and more volume (steps of 0.02 in ln V), and the shape and atoms relaxed, the pressure changes by +1.13 and −1.00 GPa, which is a bulk modulus of 53.2 GPa. Each 1% of volume changes a by 0.34%, b by 0.35% and c by 0.31%.", "The r²SCAN gap changes by −36 meV when squeezed and by +31 meV when stretched, so dE/d ln V is 1.69 eV and dE/dP is −31.8 meV per GPa.", "The least direct gap changes by −40 meV when squeezed and by +34 meV when stretched, so its dE/d ln V is 1.84 eV and its dE/dP is −34.6 meV per GPa."]}, "run_times": {"this_property": ["r²SCAN relaxation in a fixed cell, 6 runs (28 atoms, 80 k-points): from 19 s (5 steps) to 41 s (3 steps) on 16 vCPUs, summing to 2.9 min.", "r²SCAN single point with band energies, 3 runs (28 atoms, 24 k-points, bands at 55 k-points): 8 to 14 s each on 16 vCPUs (AMD EPYC), summing to 33 s.", "Together these used 54 vCPU-minutes."]}}